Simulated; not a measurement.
{"formula": "K2MoF6", "space_group": "P-3m1", "property": "magnetic ground state among collinear orders", "method": {"name": "r²SCAN+U (U = 2.7 eV on Mo)", "program": "dft", "known_error": "On oxides and halides with a U in our tests, it told rightly whether a magnet has a net moment or is an antiferromagnet in 158 of 184, missed measured ordered moments by 0.3 μB on average, and gave an order to 10 of 11 that really have none. Its competing phases and elements may have used any of our builds. Put on one zero, their energies agreed within 0.13 meV per atom in nine of ten, but about one magnetic run in fifty ended in another state."}, "notes": ["The moments are spins alone, and a site's is that within a sphere whose radius is about 0.4 of its atom's shortest bond. That holds only a third to three quarters of a 4d or 5d ion's spin.", "The gap in r²SCAN+U may be too narrow, but a U on Mo or W can also open a gap in a crystal that is really a metal."], "caution": "Some of these results are doubtful; see the notes after them.", "values": {"magnetic_order": "ferromagnetic", "kind_of_order_is_decided_in_this_method": false, "net_moment_μB_per_formula_unit": 2.0, "magnetisation_T": 0.17, "site_moments_μB": {"Mo": 1.11, "F": 0.03}, "list_of_orders": [{"order": "spins opposed in none of the Mo–Mo pairs at 4.65 Å and 2/3 at 5.80 Å", "energy_meV_per_magnetic_atom": -0.2}, {"order": "spins opposed in all of the Mo–Mo pairs at 4.65 Å and 2/3 at 5.80 Å", "energy_meV_per_magnetic_atom": -0.2}, {"order": "spins opposed in all of the Mo–Mo pairs at 4.65 Å and none at 5.80 Å", "energy_meV_per_magnetic_atom": 0.0}, {"order": "parallel spins", "energy_meV_per_magnetic_atom": 0}]}, "structure": {"cell": {"a": 5.803, "c": 4.653}, "sites": [["K", "2d", "1/3", "2/3", 0.3002], ["Mo", "1a", 0, 0, 0], ["F", "6i", 0.1621, 0.8379, 0.7641]], "relaxed_in": "r²SCAN+U (U = 2.7 eV on Mo)", "starting_structure": "a calculated one, made by putting other elements into a structure from the Materials Project or the Crystallography Open Database and relaxing it with the learned potential PET-OMat"}, "ground_state": {"method": "r²SCAN+U", "program": "dft", "energy_above_hull_meV_per_atom": 0}, "notes_on_the_results": {"notes": ["By their coarse meshes of k-points, the list's energies can be several meV off.", "The lowest orders that were compared lie within 1 meV per magnetic atom of each other, so in this method the crystal would order only below about 10 K, if at all, unless other pairs of spins couple more strongly.", "The magnetic order is undecided, since the lowest states are too close to rank with confidence. One of them has opposed spins and no net moment, and the values are for another.", "No state is clearly lower than this one, of those found from five collinear starts. The list's distances and energies, per Mo, are from rougher runs with fewer k-points, on the structure relaxed from parallel spins. With the full k-points, and relaxed only where that promised a gain, the best other state lies 0.2 meV per Mo lower. That is so slight that parallel spins are shown by convention. The gap depends on the order: in r²SCAN+U and on the same k-points, another state, with opposed spins and no net moment, has a gap that is 0.08 eV wider. In the rougher runs, an opposed order at −0.2 meV per Mo has a gap in r²SCAN+U that is 0.18 eV wider than parallel spins'. The list leaves out the state without moments, which lies at +2079.", "The electrons with a U may settle in several states, and this is the lowest that a search found in this cell."]}}